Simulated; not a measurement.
{"formula": "V6PdSn", "space_group": "Pm-3", "property": "magnetocrystalline anisotropy and orbital moments", "method": {"name": "r²SCAN with spin–orbit coupling, in the projected form, by second variation, summed by tetrahedra, without the spins' canting", "program": "dft", "known_error": "On 20 ferromagnetic metals in our tests, given their measured structures and orders, it had the measured easy direction for 16 and the anisotropy constant within a factor of two for 10, but another order can reverse its sign. r²SCAN has no unique form for spins that can tilt. On 60 random magnets with small cells, in the DFT code but with smearing, older PAW data and coarser k-meshes, the spin–orbit part in its multicollinear form, which we trust less, differed from the projected form's by a median of 21%, and had the other sign for 6."}, "notes": ["The anisotropy is for 0 K, and includes the dipolar energy. We haven't tested the orbital moments against measurements.", "The remaining notes are on the crystal's structure and ground state.", "r²SCAN can give a metal moments that are too large, or that the real one lacks, and can choose the wrong order."], "caution": "The crystal's structure or ground state is in some doubt; see the notes after the results.", "values": {"anisotropy_constant_MJ_per_m3": -0.21, "anisotropy_energy_meV_per_magnetic_atom": -0.026, "easy_plane_at_right_angles_to": "[1 −1 −1]", "direction_is_clear_of_the_k_point_error": true, "orbital_moments_μB": {"spins along [1 −1 −1]": {"V": -0.017}, "spins along [211]": {"V": -0.017}}}, "structure": {"cell": {"a": 4.907}, "sites": [["V", "6f", 0.2428, 0, 0.5], ["Pd", "1a", 0, 0, 0], ["Sn", "1b", 0.5, 0.5, 0.5]], "relaxed_in": "r²SCAN", "starting_structure": "a calculated one from the Open Quantum Materials Database"}, "ground_state": {"method": "r²SCAN", "program": "dft", "energy_above_hull_meV_per_atom": 57, "magnetic_order": "antiferromagnetic"}, "notes_on_the_results": {"notes": ["In the calculated order, spins are opposed in all of the V–V pairs at 2.38 Å and in all at 2.52 Å. The real crystal's pattern can be another.", "Spin–orbit coupling is added to the collinear state by second variation. In r²SCAN the spin moments within atomic spheres are V ±1.12 μB.", "The spins lie in the plane at right angles to [1 −1 −1]. Along [1 −1 −1] they cost 0.0263 meV per magnetic atom more, so K = −0.214 MJ/m³, to within about 0.068 from the k-points and how they are summed. The order has less symmetry than the crystal, and these directions are for one of its domains.", "In meV per magnetic atom, the energy along [211] less that along [1 −1 −1] is made of −0.0274 from spin–orbit coupling in second variation with smearing, −0.0047 from removing the smearing and +0.0058 from the dipolar fields between the atoms (without a sample's shape). Half the change in each element's spin–orbit energy is V −0.0076, Pd −0.0185, Sn −0.0014. That splits what two elements cause together equally between them, and would add up to the first part if second order were exact.", "Orbital moments are means over a site's atoms, projected on orthogonalised (Löwdin) atomic orbitals, in second variation, and positive where parallel to the atom's spin.", "The dipolar part is summed over the spin density of the run without spin–orbit coupling. It leaves out each atom's field on itself, taking an atom to be all the points that lie nearest to it. With touching spheres as the atoms, it would be +0.0062 meV per magnetic atom, in place of +0.0058.", "In its projected form, r²SCAN sees the spin density only along the direction that is being tested, so a tilt of the spins away from that direction has no exchange field. Symmetry lets the spins cant when they lie along some of these directions. The projected form leaves out the energy of that canting, which can exceed the whole anisotropy, and reverse its sign.", "The finest k-mesh has 3,456 points. The directions' energies are summed on it by tetrahedra, which have no smearing but converge more slowly with the k-mesh. The density, the spin and orbital moments and the elements' shares have a Gaussian smearing of 0.1 eV. The PAW data and the cutoff, of 429 eV, are the defaults of the DFT code.", "The remaining notes are on the crystal's structure and ground state.", "In its magnetic order, a distortion strains the crystal by up to 1.3% and shifts atoms by up to 0.03 Å, which is averaged out in the structure that is given."]}, "run_times": {"this_property": ["r²SCAN single point (8 atoms, 432 k-points, spin-polarised): 31 s on 4 vCPUs (Intel Xeon).", "NumPy and SciPy, dipolar sum over the spin density: 4 s on 4 vCPUs (Intel Xeon).", "r²SCAN single point with force-theorem magnetic anisotropy, continued from the converged state (8 atoms, 432 k-points, 3,456-point k-mesh for the non-self-consistent bands, spin-polarised): 7.7 min on 4 vCPUs (Intel Xeon).", "Together these used 33 vCPU-minutes."]}}